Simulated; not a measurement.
{"material": "perovskite SrTiO₃ with 4 Ca for Sr in 8 formula units, with its cations in a quasi-random order, as a (111) film at 0% biaxial strain", "wanted": "its permittivity, soft modes and gap, as a capacitor's dielectric", "series": ["perovskite SrTiO₃ with 4 Ca for Sr in 8 formula units, with its cations in a quasi-random order, as a (hkl) film at 0% biaxial strain: the film's plane changes", "perovskite SrTiO₃ with 4 M for Sr in 8 formula units, with its cations in a quasi-random order, as a (111) film at 0% biaxial strain: M changes", "perovskite SrTiO₃ with 4 Ca for Sr in 8 formula units, with its cations in a quasi-random order, as a (111) film under biaxial strain: the strain changes"], "method": "Plane-wave PAW DFT in VASP 6.6.1 (a patched build, r10), at 0 K and without spin, in a neutral periodic cell, Sr₄Ca₄Ti₈O₂₄. It has a cutoff of 600 eV, mostly the GW potentials, a correction for Pulay stress, and 8 k-points, moved a quarter of a step off Γ. Its cations' order is the one in that cell whose pair correlations are nearest to a random alloy's. The learned potential PET-MAD searched for distortions from 33 shaken starts, and PBEsol relaxed its lowest 3 minima and went on from the lowest. As the cell repeats, its added Ca atoms form an endless network of sites under 4 Å apart. Each functional relaxed the atoms and the lattice itself, and went on downhill wherever a vibration at Γ was unstable, alone or with a strain, whose stiffness was taken from the learned potential. So only distortions with this cell's period were tried. The film is a bulk cell with no surfaces, which can stretch and shear out of its plane. Its strain is counted from the stress-free cell's lattice in the same functional, made cubic at its own volume, and is positive in tension. Force constants are by central differences: along all 117 directions in PBEsol, and along the soft and polar ones (19 in r²SCAN+rVV10 and 18 in the LDA) in the others, with PBEsol's between the rest. Optical permittivities and Born charges are by perturbation theory, which VASP doesn't have for meta-GGAs. So each permittivity that is labelled r²SCAN+rVV10 has that functional's structure and forces, but PBEsol's optical part and Born charges on that structure. For fields of 1 MV/cm, the atoms are relaxed at fixed strain under the field's forces on their zero-field Born charges, with the symmetry that the field leaves. Gaps are on a finer mesh through Γ. A hybrid's is for the r²SCAN+rVV10 structure, as PBEsol's gap there plus the hybrid's change from it on a coarse mesh. The dielectric-dependent hybrid is PBE0 with its share of exact exchange set to 1 over PBEsol's mean optical permittivity there.", "definitions": "Permittivities are relative and at fixed strain, for one domain with classical ions at 0 K, and have no part from moving walls, hopping defects or carriers. a, b and c are the conventional axes of the ideal perovskite structure, as this cell deforms them. Where it shears them, values along a, b and c are along the three perpendicular directions that lie nearest to them. A mean is a third of the trace. A numerical range is for every force constant being 0.1 eV/Å² stiffer or softer, and a permittivity is given as over a value where a direction that carries a dipole is too flat to resolve. The permittivity between two fields is the change in electric displacement over the change in field, each applied to the relaxed cell. An axis's soft mode is the lowest transverse vibration that gives at least a tenth of the ions' permittivity along it, or else the one that gives most. Where several give about a tenth, a slight change in the forces can change which that is. Even with no strain, a film's plane can split equal vibrations, and so their share. A negative frequency is an imaginary one. A polar distortion is one that allows a polarisation which the ions on their ideal sites wouldn't, and may be only a dopant's off-centring. Shifts are from the nearest ideal sites, less the anions' mean shift. Their polarisation has no part from the electrons, and includes that of the atoms that move around a dopant or vacancy, which isn't ferroelectricity. Space groups hold within 0.012 Å, and coordinations are Hoppe's effective ones. A cell's framework is the bonds of the cations on Ti's sites, up to 1.3 times each one's mean length. The cell counts as its phase while it keeps most of the ideal framework's bonds, gains few others, and keeps roughly its shape, so it may be tilted, distorted, or rebuilt around a dopant.", "known_errors": ["Against measurements, where the first method is judged by marks that were set beforehand. In these checks alone, a cell with any polar distortion counts as having a 1/ε of 0, since none of the measured crystals is ferroelectric.", "1/ε of titanates and KTaO₃ at room temperature, in r²SCAN+rVV10, PBEsol and the LDA: 5 values are off by a mean 46%, 61% and 32%, or with signs −43%, −61% and −12% (mark 20%). That misses. Scored again afterwards, with each polar cell's own permittivity: 5 values are off by a mean 36%, 42% and 32%, or with signs −33%, −41% and −12%.", "1/ε of rutile, titanates and BaZrO₃ under 50 K, in r²SCAN+rVV10, PBEsol and the LDA: 6 values are off by a mean 32%, 49% and 31%, or with signs −27%, −49% and −2.7% (mark 20%). That misses.", "1/ε between undoped oxides or their axes, in r²SCAN+rVV10, PBEsol and the LDA: 20 changes are off by 23%, 24% and 26% of their mean size (mark 50%); the sign is right in 20, 20 and 20 of 20 (mark 80%). That passes. Scored again afterwards, with each polar cell's own permittivity: 20 changes are off by 24%, 26% and 26% of their mean size; the sign is right in 20, 19 and 20 of 20.", "1/ε with doping or alloying, in rutile, perovskites and MgO, where Al in rutile has only a sign, in r²SCAN+rVV10, PBEsol and the LDA: 7 changes are off by 132%, 122% and 136% of their mean size (mark 50%); the sign is right in 8, 5 and 7 of 10 (mark 80%). That misses. Scored again afterwards, with each polar cell's own permittivity: 7 changes are off by 62%, 72% and 63% of their mean size; the sign is right in 8, 6 and 7 of 10.", "Whether a crystal, alloy or strained film is ferroelectric when cold, in r²SCAN+rVV10, PBEsol and the LDA: it's right in 17, 15 and 17 of 19 (mark 80%). That passes.", "Anatase's soft mode under strain, with no measurement on strained rutile, in r²SCAN+rVV10, PBEsol and the LDA: 3 changes are off by 113%, 121% and 62% of their mean size (mark 50%); the sign is right in 3, 3 and 3 of 3 (mark 100%). That misses.", "SrTiO₃'s permittivity between ±1 MV/cm at room temperature, from a fit that is probably extrapolated, and which of two directions in rutile a field lowers more, in r²SCAN+rVV10, PBEsol and the LDA: 1 value is off by 39%, 54% and 17%, or with signs 39%, 54% and 17% (mark 30%); the sign is right in 1, 1 and 1 of 1 (mark 100%). That misses.", "Undoped oxides' soft modes at room temperature, in r²SCAN+rVV10, PBEsol and the LDA: 11 values are off by a mean 17%, 27% and 15%, or with signs −14%, −27% and −9% (mark 15%). That misses.", "Lattice constants from rutile to RuO₂, IrO₂ and SnO₂, in r²SCAN+rVV10, PBEsol and the LDA: 6 changes are off by 10%, 17% and 16% of their mean size (mark 20%); the sign is right in 6, 6 and 6 of 6 (mark 100%). That passes.", "Undoped oxides' lattice constants at room temperature, in r²SCAN+rVV10, PBEsol and the LDA: 12 values are off by a mean 0.2%, 0.3% and 1.2%, or with signs −0.2%, −0.3% and −1.2% (mark 0.5%). That passes.", "Undoped oxides' optical permittivity, which for the first method is PBEsol's on its structure, in r²SCAN+rVV10, PBEsol and the LDA: 7 values are off by a mean 15%, 16% and 15%, or with signs 15%, 16% and 15% (mark 10%). That misses.", "Undoped oxides' gaps, mostly optical ones, in HSE06, the dielectric-dependent hybrid, r²SCAN+rVV10, PBEsol and the LDA: 18 values are off by a mean 8%, 6%, 29%, 42% and 40%, or with signs −2.6%, 3.0%, −29%, −42% and −40% (mark 10%); 11 changes are off by 38%, 20%, 38%, 48% and 43% of their mean size (mark 50%); the sign is right in 10, 11, 10, 9 and 10 of 11 (mark 80%). That passes.", "Undoped SrTiO₃ is slightly ferroelectric here in r²SCAN+rVV10 and PBEsol, but not in the LDA, so a change that undoes this can raise its permittivity. The real crystal isn't polar even when cold, because of its ions' quantum motion, which is left out here.", "A ferroelectric cell's permittivity is that of one frozen domain. So a dopant or strain that makes it more polar can lower it here, and yet raise it at room temperature, by bringing the Curie point nearer. No such permittivity has a check against measurements.", "A finer k-mesh moved a soft mode's force constant by up to 0.1 eV/Å² in rutile, anatase and SrTiO₃, which is about 3% of a permittivity of 100, and 30% of one of 1,000. Equivalent axes can differ by as much. Four cases were repeated whole on finer meshes, which moved their gaps by under 1%.", "In the first 63 repeats in Quantum ESPRESSO, with other potentials, PBEsol's 1/ε differed by a median 3%. Soft crystals differed more: KTaO₃'s permittivity was about 330 here and 2,500 there, and BaO's 109 and 75.", "A doped cell is one arrangement, and not an average over them. So the arrangement, and the cell's shape, can decide the sign of a change, and of a trend with the share.", "The learned potential slightly favours polar forms. Of the first 135 cells that were searched again from another seed, two ended lower, by 1 and 4 meV per formula unit. "], "doubts": ["Some of these results are doubtful; see the notes after them."], "static_permittivity_along_a_b_c": {"r²SCAN+rVV10": [43.0, 510, 163], "PBEsol": [43.1, 384], "LDA": [46.8, 650, 126]}, "principal_static_permittivities": {"r²SCAN+rVV10": [42.8, 161, 510], "PBEsol": [41.3, 171, 388], "LDA": [46.3, 125, 660]}, "optical_permittivity_along_a_b_c": {"PBEsol on the r²SCAN+rVV10 structure": [5.61, 6.09, 6.12], "PBEsol": [5.57, 6.02, 6.08], "LDA": [5.75, 6.14, 6.17]}, "normal to the film": {"static_permittivity's_numerical_range": {"r²SCAN+rVV10": [168, 356], "PBEsol": [140, 291], "LDA": [162, "no upper bound"]}, "permittivity_between_fields_of_±1_MV_per_cm": {"r²SCAN+rVV10": 147, "PBEsol": 165, "LDA": 142}, "polarisation_gained_in_each_field_uC_per_cm2": {"r²SCAN+rVV10": [15.21, 10.63], "PBEsol": [19.96, 9.16], "LDA": [15.13, 9.91]}, "energy_stored_in_each_field_J_per_cm3": {"r²SCAN+rVV10": [6.54, 4.43], "PBEsol": [6.34, 4.0], "LDA": [5.62, 4.17]}}, "soft_mode_along_a_b_c_per_cm": {"r²SCAN+rVV10": [106, 40, 99], "PBEsol": [57, 38, 93], "LDA": [63, 29, 105]}, "its_share_of_the_ions'_permittivity": {"r²SCAN+rVV10": [0.15, 0.85, 0.44], "PBEsol": [0.14, 0.67, 0.12], "LDA": [0.13, 0.88, 0.3]}, "the_cell's_lowest_and_highest_optical_vibration_per_cm": {"PBEsol": [38, 813]}, "gap_eV": {"r²SCAN+rVV10": 2.45, "PBEsol": 2.08, "LDA": 2.08, "HSE06": 3.59, "dielectric-dependent hybrid": 3.58}, "dielectric-dependent_hybrid's_share_of_exact_exchange": 0.168, "space_group": {"r²SCAN+rVV10": "P1, with a polar distortion", "PBEsol": "P1, with a polar distortion", "LDA": "P1, with a polar distortion"}, "a_b_c_A": {"r²SCAN+rVV10": [3.89, 3.857, 3.852], "PBEsol": [3.889, 3.853, 3.845], "LDA": [3.842, 3.814, 3.811]}, "angles_deg": {"r²SCAN+rVV10": [90.4, 89.9, 89.8], "PBEsol": [90.4, 89.9, 89.8], "LDA": [90.3, 89.9, 89.8]}, "volume_per_formula_unit_A3": {"r²SCAN+rVV10": 57.8, "PBEsol": 57.61, "LDA": 55.84}, "mean_polar_shift_of_Ti_along_a_b_c_A": {"r²SCAN+rVV10": [-0.142, -0.01, -0.001], "PBEsol": [-0.149, -0.034, 0.0], "LDA": [-0.129, -0.013, 0.0]}, "mean_angle_at_the_anions_that_join_octahedra_deg": {"r²SCAN+rVV10": 161.2, "PBEsol": 160.3, "LDA": 159.8}, "as_a_film": {"normal_along_a_b_c": [0.57, 0.58, 0.58], "mean_stress_in_the_plane_GPa": {"r²SCAN+rVV10": 0.3, "PBEsol": 0.3, "LDA": 0.2}, "energy_over_the_stress-free_cell_meV_per_formula_unit": {"r²SCAN+rVV10": 2.4, "PBEsol": 3.1, "LDA": 1.5}}, "what_explains_them_in_r²SCAN+rVV10": {"by_element": {"Sr": {"mean_bond_A": 2.678, "shortest_bond_A": 2.46, "coordination": 10.3, "largest_shift_A": 0.15, "mean_PBEsol_born_charge_along_a_b_c_e": [2.65, 2.54, 2.48]}, "Ca": {"mean_bond_A": 2.512, "shortest_bond_A": 2.367, "coordination": 8.2, "largest_shift_A": 0.47, "mean_PBEsol_born_charge_along_a_b_c_e": [2.47, 2.53, 2.58]}, "Ti": {"mean_bond_A": 1.941, "shortest_bond_A": 1.823, "coordination": 5.6, "largest_shift_A": 0.17, "mean_PBEsol_born_charge_along_a_b_c_e": [5.96, 6.82, 6.87]}, "O": {"largest_shift_A": 0.39, "mean_PBEsol_born_charge_along_a_b_c_e": [-2.84, -3.12, -3.13]}}, "framework's_bonds": {"ideal": 48, "lost": 0, "new": 0}, "valence_edge": {"over_the_mean_potential_at_the_oxygen_cores_eV": 122.18, "elements'_shares": {"O": 0.98}}, "conduction_edge": {"over_the_mean_potential_at_the_oxygen_cores_eV": 124.62, "elements'_shares": {"Ti": 0.94}}}, "changes": {"from": "perovskite SrTiO₃ with 4 Ca for Sr in 8 formula units, with its cations in a quasi-random order, stress-free", "1000 over the mean static permittivity": {"r²SCAN+rVV10": -3.3, "PBEsol": -0.8, "LDA": -2.5, "methods_agree_on_the_sign": "yes"}, "the gap, in eV": {"r²SCAN+rVV10": -0.01, "PBEsol": 0.01, "LDA": -0.01, "HSE06": -0.02, "dielectric-dependent hybrid": -0.03, "methods_agree_on_the_sign": "too close to tell"}}, "r²SCAN+rVV10_structure": {"cell_A": [[7.78, -0.021, -0.031], [0.045, 7.715, -0.031], [0.045, -0.021, 7.704]], "fractional_positions": {"Sr": "0.0068 0.9989 0.0000; 0.0007 0.9996 0.5000; 0.9886 0.4999 0.4999; 0.5042 0.9997 0.0001", "Ca": "0.9477 0.5000 0.0000; 0.4540 0.9995 0.5000; 0.4927 0.4998 0.9995; 0.4877 0.4966 0.4998", "Ti": "0.2429 0.2557 0.2461; 0.2428 0.2558 0.7542; 0.2434 0.7424 0.2458; 0.2435 0.7425 0.7535; 0.7371 0.2469 0.2555; 0.7369 0.2466 0.7448; 0.7365 0.7521 0.2555; 0.7366 0.7519 0.7442", "O": "0.2937 0.2498 0.0000; 0.0084 0.2851 0.2168; 0.2303 0.0007 0.2534; 0.2297 0.2584 0.5000; 0.0083 0.2850 0.7830; 0.2301 0.0008 0.7464; 0.2930 0.7513 0.9999; 0.0086 0.7156 0.2175; 0.3023 0.5003 0.2505; 0.2301 0.7429 0.5000; 0.0086 0.7154 0.7827; 0.3023 0.5002 0.7494; 0.7192 0.2764 0.0001; 0.5064 0.2168 0.2871; 0.7827 0.0004 0.2285; 0.7895 0.2379 0.5000; 0.5064 0.2165 0.7134; 0.7827 0.0004 0.7718; 0.7199 0.7244 0.0002; 0.5061 0.7847 0.2853; 0.7222 0.5005 0.2731; 0.7890 0.7635 0.5001; 0.5062 0.7847 0.7144; 0.7219 0.5004 0.7272"}}, "notes_on_the_results": {"doubts": ["In r²SCAN+rVV10, PBEsol and the LDA a vibration that carries a dipole is so soft that the static permittivity normal to the film is uncertain by more than 20%.", "In PBEsol a field of 1 MV/cm seems to switch the cell to another polarisation or form, which may even lie slightly lower, so the permittivity between the fields includes that jump, and may not be reversible.", "In r²SCAN+rVV10, PBEsol and the LDA the cell is polar, so its permittivity may be a frozen ferroelectric's, and far from that at room temperature."]}, "run_times": ["a search with the learned potential PET-MAD, 2 runs (40 atoms): 148 to 195 s each on 16 vCPUs (Intel Xeon).", "PBEsol relaxation in VASP, 8 runs (40 atoms): 291 to 664 s each on 32 vCPUs (AMD EPYC, Intel Xeon).", "PBEsol forces on displaced atoms in VASP, 18 runs (40 atoms): 858 to 3,114 s each on 32 vCPUs (AMD EPYC, Intel Xeon).", "r²SCAN+rVV10 relaxation in VASP, 2 runs (40 atoms): 1,274 to 1,404 s each on 32 vCPUs (AMD EPYC).", "PBEsol permittivity and Born charges by perturbation theory in VASP, 3 runs (40 atoms): 1,489 to 2,744 s each on 32 vCPUs (AMD EPYC).", "r²SCAN+rVV10 forces on displaced atoms in VASP, 12 runs (40 atoms): 904 to 1,308 s each on 32 vCPUs (AMD EPYC, Intel Xeon).", "r²SCAN+rVV10 relaxation under constant forces in VASP, 4 runs (40 atoms): 1,194 to 1,781 s each on 32 vCPUs (AMD EPYC, Intel Xeon).", "r²SCAN+rVV10 levels on a fine mesh in VASP (40 atoms): 794 s on 32 vCPUs (AMD EPYC).", "PBEsol relaxation under constant forces in VASP, 3 runs (40 atoms): 524 to 1,243 s each on 32 vCPUs (AMD EPYC).", "PBEsol levels on a fine mesh in VASP, 3 runs (40 atoms): 343 to 643 s each on 32 vCPUs (AMD EPYC, Intel Xeon).", "LDA relaxation in VASP, 2 runs (40 atoms): 566 to 902 s each on 32 vCPUs (AMD EPYC).", "LDA forces on displaced atoms in VASP, 5 runs (40 atoms): 241 to 1,967 s each on 32 vCPUs (AMD EPYC).", "LDA permittivity and Born charges by perturbation theory in VASP (40 atoms): 1,360 s on 32 vCPUs (AMD EPYC).", "LDA relaxation under constant forces in VASP, 2 runs (40 atoms): 711 to 794 s each on 32 vCPUs (AMD EPYC).", "LDA levels on a fine mesh in VASP (40 atoms): 1,218 s on 32 vCPUs (Intel Xeon).", "HSE06 single point in VASP, 2 runs (40 atoms): 1,143 to 1,207 s each on 32 vCPUs (AMD EPYC).", "dielectric-dependent hybrid single point in VASP (40 atoms): 1,138 s on 32 vCPUs (AMD EPYC)."]}